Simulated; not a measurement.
{"formula": "BaSi2", "space_group": "Pnma", "property": "point defect", "of": {"defect": "Si vacancy", "site": ["Si", "4c", 0.4141, 0.25, 0.5897]}, "method": {"name": "HSE06 supercell at one k-point, with the atoms held where r²SCAN left them after a search in PBEsol, and corrected for its size", "program": "VASP 6.6.1, with our DFT code for the band gap and the permittivities, and pydefect 0.10.1 for the correction", "known_error": "This sort of defect wasn't checked systematically, but donors' levels deeper than 0.1 eV were 0.3 eV from measured ones on average, and anion vacancies' 0.5 eV."}, "notes": ["Each charge's spin was chosen at a k-point that splits degenerate levels, and in PBEsol unless another came close there, so a higher one may be the true one."], "caution": "Some of these results are doubtful; see the notes after them.", "values": {"host_band_gap_eV": 1.28, "stable_charges": null, "transition_levels": [{"charges": "+2/+1", "above_valence_band_eV": 0.29, "below_conduction_band_eV": 0.99}, {"charges": "+1/0", "above_valence_band_eV": 0.58, "below_conduction_band_eV": 0.7}, {"charges": "0/-1", "above_valence_band_eV": null, "below_conduction_band_eV": null}]}, "structure": {"cell": {"a": 9.019, "b": 6.762, "c": 11.604}, "sites": [["Ba", "4c", 0.0142, 0.25, 0.1922], ["Ba", "4c", 0.3418, 0.25, 0.9047], ["Si", "4c", 0.1981, 0.25, 0.4668], ["Si", "4c", 0.4141, 0.25, 0.5897], ["Si", "8d", 0.1948, 0.0733, 0.6446]], "relaxed_in": "r²SCAN", "starting_structure": "a measured one from the Crystallography Open Database"}, "ground_state": {"method": "r²SCAN", "program": "our DFT code", "energy_above_hull_meV_per_atom": 0, "magnetic_order": "none"}, "notes_on_the_results": {"notes": ["Charges from +2 to −2 were calculated, in a supercell of 48 atoms whose images lie 11.3 Å apart. There, at one mean-value k-point, away from Γ, VASP relaxed 14 defect structures with PBEsol, and then, with r²SCAN, the best at each charge that the defect held. A relaxation stops, often at its first step in the second functional, once it is predicted to gain under 4 meV more in the first or 8 meV in the second, and that gain is counted. One that runs out of steps may have up to 50 meV left. The size correction (after Kumagai and Oba) uses a static permittivity of 16.7 to 17.9 by axis. Of three sites it is on the one that is lowest at a charge of 0, by 0.09 and 0.14 eV in PBEsol. Its other charges were started only there, and on another site its levels may differ.", "VASP then ran HSE06 on five of the defect's structures and on the perfect cell, with the atoms held. Those are the states that were stable in r²SCAN or might become so, and the hybrid hasn't tested any other charge. The valence-band top is the perfect cell's highest level, moved by r²SCAN's step from its k-point to the true top, and the gap of 1.3 eV is HSE06's by our DFT code.", "A carrier is widely spread in the hybrid. In so small a cell its exchange with itself and the size correction then make its level too deep, so that isn't settled.", "As the Fermi level rises through the gap, the defect's charge seems to go from +2 to +1, then 0, then −1. (+2/+1) lies 0.29 eV above the valence-band top and 0.99 eV below the conduction-band bottom. (+1/0) lies 0.58 eV above the valence-band top and 0.70 eV below the conduction-band bottom. (0/−1) isn't settled, and came out 1.18 eV above the valence-band top and 0.10 eV below the conduction-band bottom.", "Counting from the valence-band top, the study from r²SCAN's energies, in the same gap, has (+2/+1) at 0.26 eV; (+1/0) at 0.56 eV.", "At a charge of 0, with two unpaired electrons and 64% of the atoms' spin on three Si and one Ba, its 3 nearest Si (at first 2.40 Å away) move by up to 0.1 Å outwards and 0.2 Å inwards. At a charge of −1, with one unpaired electron and 51% of the atoms' spin on two Si, its 3 nearest Si (at first 2.40 Å away) move by up to 0.2 Å outwards and 0.2 Å inwards. At a charge of +1, with one unpaired electron and 55% of the atoms' spin on two Si, its 3 nearest Si (at first 2.40 Å away) move by up to 0.2 Å outwards and 0.3 Å inwards. At a charge of +2, its 3 nearest Si (at first 2.40 Å away) move by up to 0.2 Å outwards and 0.2 Å inwards.", "At a charge of −1 a carrier has a wide orbital, which in so small a cell gains up to 0.09 eV too much by exchange with itself, so it may be bound that much less.", "That near the valence-band top, and at so high a charge, (+2/+1) may not lie in the gap at all, given the error of the correction for the cell's size.", "The remaining notes are on the crystal's structure and ground state.", "The crystal's relaxation moved far from the starting structure.", "At its size, the gap in r²SCAN is typically 20 to 40% too narrow, by our tests, and can be under half the real one."]}, "run_times": {"this_property": ["Our DFT code, r²SCAN single point (24 atoms, 18 k-points): 18 s on 4 vCPUs (AMD EPYC).", "Our DFT code, HSE06 single point with band energies (24 atoms, 18 k-points, bands at 2 k-points): 2.4 min on 32 vCPUs (AMD EPYC).", "Our DFT code, r²SCAN single point with band energies (24 atoms, 32 k-points, bands at 4 k-points): 31 s on 4 vCPUs (AMD EPYC).", "Our DFT code, r²SCAN DFPT Γ-point phonons, permittivity and Born charges with their ground state (24 atoms, 36 k-points, further k-points of its own for the field's response): 2.4 min on 16 vCPUs (AMD EPYC).", "pydefect, finite-size charge corrections, 17 runs: 2 to 4 s each on 4 vCPUs, summing to 38 s.", "Its runs, timed or not, include those on the perfect crystal, and the semilocal search for the defect's structures."]}}